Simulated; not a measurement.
{"formula": "Sc6Co2Ge", "space_group": "Immm", "property": "plasma frequency and Fermi velocity", "method": {"name": "r²SCAN", "program": "The DFT code and BoltzTraP2 26.3.1", "known_error": "In our tests on 28 metals, its plasma frequencies missed the measured ones by 13% in the median and were mostly too high, most of all in the magnets Fe and FeSn, at 1.7 and 2.6 times the measured."}, "notes": ["BoltzTraP2 interpolated the bands from 280 irreducible k-points. The sums over the Fermi surface are at 300 K, without spin–orbit coupling. The plasma frequency is Drude's, unscreened. All electrons are taken to have one mean free path λ, which isn't calculated. Correlations that make electrons heavier are left out.", "The remaining notes are on the crystal's structure and ground state.", "r²SCAN puts the magnetic metals Cr, Fe and Co too low in energy beside many of their compounds, so one that has been made can seem unstable, most of all where that element is among its competing phases."], "values": {"plasma_frequency_eV": 1.51, "rms_fermi_velocity_1e5_m_per_s": 1.98, "resistivity_times_mean_free_path_1e-16_ohm_m2": 46.0, "lowest_plasma_frequency_eV": 1.09, "highest_plasma_frequency_eV": 1.73, "resistivity_times_mean_free_path_along_best_axis_1e-16_ohm_m2": 37.3, "resistivity_times_mean_free_path_along_worst_axis_1e-16_ohm_m2": 84.2}, "structure": {"cell": {"a": 8.72, "b": 8.768, "c": 9.046}, "sites": [["Sc", "8l", 0, 0.2971, 0.2381], ["Sc", "8m", 0.1921, 0, 0.1738], ["Sc", "8n", 0.2776, 0.3178, 0], ["Co", "4g", 0, 0.1581, 0], ["Co", "4i", 0, 0, 0.38], ["Ge", "2b", 0, 0.5, 0.5], ["Ge", "2d", 0.5, 0, 0.5]], "relaxed_in": "r²SCAN", "starting_structure": "a calculated one from the Alexandria database"}, "ground_state": {"method": "r²SCAN", "program": "dft", "energy_above_hull_meV_per_atom": 42, "magnetic_order": "none"}, "notes_on_the_results": {"notes": ["The plasma frequency is 1.73 eV along c, 1.64 along a and 1.09 along b, with a root mean square of 1.51. On their own k-mesh, these sums have 0.43 states per eV and atom at the Fermi level.", "The resistivity times λ is 37.3 × 10⁻¹⁶ Ω m² along a, 37.8 along c and 84.2 along b, with a harmonic mean of 46.0."]}, "run_times": {"this_property": ["r²SCAN single point with band energies, 5 runs (18 atoms, 5×5×5 k-mesh): from 18 s (bands at 46 k-points) to 72 s (bands at 320 k-points) on 16 vCPUs (Intel Xeon), summing to 4.3 min.", "BoltzTraP2, band interpolation and Boltzmann transport, 3 runs (18 atoms, 9 bands): from 4 s (125 irreducible k-points) to 6 s (280 irreducible k-points) on 4 vCPUs (AMD EPYC), summing to 15 s.", "Together these used 70 vCPU-minutes."]}}